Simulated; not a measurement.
{"formula": "Zr2CN", "space_group": "P4/mmm", "property": "surface energy and work function", "of": {"face": "(1 0 0)", "termination": "half a plane of ZrC, with ZrN at 1.64 Å beneath it as cut"}, "method": {"name": "r²SCAN on a slab", "program": "dft", "known_error": "In our r²SCAN tests, work functions were 0.2 eV too low on average and up to 0.7 (37 faces of 16 crystals), and five elements' mean surface energies within 21% of measurement; compounds' are untested."}, "notes": ["The surface stress is rough: in our test on one face of a metal, it went from 0.8 to 1.9 N/m with the mesh and the thickness.", "The cut leaves half of one plane on each side, and a face that ends in a whole plane can have very different values.", "The cut breaks 45.8 Zr–Zr (3.29 Å), 13.1 Zr–C (2.33 Å) and 13.1 Zr–N (2.33 Å) bonds per nm², for the two new faces together.", "The slab is bare and stoichiometric. A learned potential (PET-OMat) chose its cut and starting positions, from which r²SCAN relaxed it. A reconstruction may have been missed, and no other thickness was tried."], "caution": "The crystal's structure or ground state is in some doubt; see the notes after the results.", "values": {"surface_energy_J_per_m2": 2.34, "work_function_eV": 3.05, "tensile_surface_stress_averaged_over_directions_N_per_m": 0.9, "outer_atoms_move_out_from_slab_middle_A": {"Zr": -0.27, "C": -0.13}}, "structure": {"cell": {"a": 3.289, "c": 4.642}, "sites": [["Zr", "1a", 0, 0, 0], ["Zr", "1d", 0.5, 0.5, 0.5], ["C", "1b", 0, 0, 0.5], ["N", "1c", 0.5, 0.5, 0]], "relaxed_in": "r²SCAN", "starting_structure": "a calculated one from the Open Quantum Materials Database", "slab": {"atoms": 40, "thickness_A": 16.4, "surface_cell": {"a": 4.64, "b": 6.58, "gamma": 90.0}}}, "ground_state": {"method": "r²SCAN", "program": "dft", "energy_above_hull_meV_per_atom": 9, "magnetic_order": "none"}, "notes_on_the_results": {"notes": ["The remaining notes are on the crystal's structure and ground state.", "The crystal lies 9 meV per atom above another structure of this formula, one from our own calculations in space group I4_1/amd."]}, "run_times": {"this_property": ["The learned potential PET-OMat, first guess at the structure, which DFT may not use (4 atoms): 8 s on 4 vCPUs (AMD EPYC).", "The learned potential PET-OMat, screening and relaxations of candidate slabs, 3 runs (at most 112 atoms): from 16 s (1 face) to 62 s (12 faces) on 16 vCPUs, summing to 1.9 min.", "r²SCAN relaxation in a fixed cell, 3 runs (cell with vacuum): from 12 s (12 atoms, 121 k-points, 4 steps) to 64 s (40 atoms, 48 k-points, 7 steps) on 16 vCPUs, summing to 1.9 min.", "r²SCAN single point, 3 runs: from 10 s (8 atoms, 2,160 k-points) to 50 s (40 atoms, 108 k-points, cell with vacuum) on 16 vCPUs, summing to 78 s.", "r²SCAN single point, 3 runs: from 13 s (4 atoms, 4,046 k-points) to 61 s (4 atoms, 4,032 k-points) on 4 vCPUs (Intel Xeon), summing to 1.8 min.", "Together these used 89 vCPU-minutes.", "These runs were for 3 cuts of its faces together."]}}